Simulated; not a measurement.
{"formula": "AgCNH2S2", "space_group": "I-42d", "property": "orbital make-up of the electronic states", "method": {"name": "r²SCAN, with Löwdin's projections of the states", "program": "our DFT code", "known_error": "In our tests on 61 crystals, our DFT code and VASP agreed within 0.05 eV on a centre and 1 point on a share nine times in ten, but another choice of orbitals often changes a share by 10 to 60% of itself, and typically moves a centre by 0.1 eV, or by 0.3 for an early metal's d and 0.7 for a metal's p."}, "notes": ["Our DFT code projects the states on free atoms' orbitals, made orthogonal by Löwdin's method, and our own script averages over energy, so counts and shares are approximate.", "A shell's centre is the mean energy of the middle 80% of its filled states, over all its element's atoms, and its marks are the means around their 10% and 90% points. Its count includes its share of the bonds, so a formally empty shell has one too.", "Energies are from the valence-band top, and states are counted down to −12 eV. A shell may have gaps between its marks, so its centre is a mean and needn't be a level. Weight in a distant band can pull a mark far out, and the centre too.", "The shares of the highest filled and the lowest empty state are means over any states that are degenerate with them. Those within 0.3 eV can differ, since a flatter band nearby can outweigh that state.", "The rest of the states lies in shells that aren't named, such as most elements' outer s, or in no orbital, as between the atoms. Most metals' empty p shells aren't projected on, so their neighbours' counts and shares take in part of that weight.", "The remaining notes are on the crystal's structure and ground state.", "r²SCAN puts Cu's and Ag's filled d levels too high, so such a compound's gap is typically 0.6 to 1.1 eV too narrow, and can close."], "caution": "Some of these results are doubtful; see the notes after them.", "structure": {"cell": {"a": 8.057, "c": 12.046}, "sites": [["Ag", "8c", 0, 0, 0.151], ["C", "8d", 0.369, 0.25, 0.125], ["N", "8d", 0.5327, 0.25, 0.125], ["H", "16e", 0.0975, 0.6558, 0.589], ["S", "16e", 0.1006, 0.734, 0.9509]], "relaxed_in": "r²SCAN", "starting_structure": "a calculated one from the Materials Project"}, "values": {"filled_shells": {"Ag 4d": {"electrons_per_atom": 9.9, "centre_eV": -2.78, "lower_mark_eV": -3.9, "upper_mark_eV": -1.2}, "C 2p": {"electrons_per_atom": 2.0, "centre_eV": -5.71, "lower_mark_eV": -8.9, "upper_mark_eV": -3.5}, "N 2p": {"electrons_per_atom": 3.9, "centre_eV": -6.77, "lower_mark_eV": -10.3, "upper_mark_eV": -1.5}, "H 1s": {"electrons_per_atom": 0.5, "centre_eV": -8.68, "lower_mark_eV": -10.5, "upper_mark_eV": -4.3}, "S 3p": {"electrons_per_atom": 4.4, "centre_eV": -2.64, "lower_mark_eV": -6.2, "upper_mark_eV": -0.4}}, "shares_within_0.3_eV_of_the_valence_band_top_percent": {"S 3p": 69, "Ag 4d": 25, "N 2p": 2, "C 2p": 1, "the rest": 3}, "shares_within_0.3_eV_of_the_conduction_band_bottom_percent": {"C 2p": 38, "N 2p": 17, "S 3p": 13, "H 1s": 2, "Ag 4d": 1, "the rest": 29}, "shares_of_the_highest_filled_state_percent": {"S 3p": 72, "Ag 4d": 24, "N 2p": 1, "the rest": 2}, "shares_of_the_lowest_empty_state_percent": {"C 2p": 35, "N 2p": 15, "S 3p": 11, "H 1s": 1, "Ag 4d": 1, "the rest": 37}}, "ground_state": {"method": "r²SCAN", "program": "our DFT code", "energy_above_hull_meV_per_atom": 76, "magnetic_order": "none"}, "notes_on_the_results": {"notes": ["What a shell has below the lowest energy that is counted, as in the 2s bands of N, O and F, is left out, so its count can be short. That limit may run through a band here, so the marks and centres of N 2p and H 1s may depend on it."]}, "run_times": {"this_property": ["Our DFT code, r²SCAN single point with density of states (28 atoms, 4×4×4 k-mesh, 9×9×9 k-mesh for the density of states): 41 s on 16 vCPUs (AMD EPYC)."]}}